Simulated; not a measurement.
{"formula": "Ca2Ge7O16", "space_group": "P-4b2", "property": "point defect", "of": {"defect": "N on O's site", "site": ["O", "8i", 0.0678, 0.8598, 0.3387]}, "method": {"name": "r²SCAN supercell at one k-point, searched from several starting structures in PBEsol, relaxed in VASP, given its energies by single points in our DFT code, corrected for its size, and set against HSE06's band edges, with VASP's changes of energy in a larger supercell of 200 atoms", "program": "VASP 6.6.1 for the supercells' structures, with our DFT code for their energies, our DFT code for the band edges and the permittivity, and pydefect 0.10.1 for the correction", "known_error": "Twenty-four acceptors' levels were 0.26 eV from measured ones on average, and mostly too deep; formation energies were 0.5 eV off for Schottky and Frenkel pairs, nearly all in halides, and a like calculation of neutral oxygen vacancies was 0.8 eV off; those tests had no larger supercell, with which 21 acceptors' error fell from 0.22 to 0.16 eV. All those tests but the oxygen vacancies' had VASP's energies for the supercells, and not our DFT code's. The cells weren't relaxed again in our DFT code, which would usually change the energies only slightly. A capture's relaxation and emission peak are more sensitive to that."}, "notes": ["The remaining notes are on the crystal's structure and ground state.", "The gap in r²SCAN is typically 20 to 30% too narrow, by our tests."], "caution": "Some of these results are doubtful; see the notes after them.", "values": {"host_band_gap_eV": 5.05, "stable_charges": null, "transition_levels": [{"charges": "+3/+1", "above_valence_band_eV": null, "below_conduction_band_eV": null}, {"charges": "+1/0", "above_valence_band_eV": null, "below_conduction_band_eV": null}, {"charges": "0/-1", "above_valence_band_eV": 2.62, "below_conduction_band_eV": 2.44}], "formation_energy_with_fermi_level_at_valence_band_top_eV": {"+3": -1.53, "+2": 0.23, "+1": null, "0": 2.88, "-1": 5.5}, "formation_energy_with_fermi_level_in_mid_gap_eV": 2.88, "growth_for_these_energies": {"favours_the_defect": "most", "chemical_potentials_from_elements_at_0_K_eV": {"N": -1.03, "O": -2.73}, "in_equilibrium_with": ["elemental Ge", "N₂ gas at 1000 K and 1 bar", "solid GeO₂ from the Materials Project"]}, "unpaired_electrons": {"+3": null, "+1": 0, "0": 1, "-1": 0}, "capture_of_a_carrier": {"charge_before": -1, "captures": "hole", "zero_phonon_line_eV": 2.62, "relaxation_energy_eV": 1.25, "mean_phonon_energy_meV": 60, "huang_rhys_factor": null, "classical_barrier_to_nonradiative_capture_eV": null, "emission_peak_if_radiative_eV": 1.37, "emission_width_at_300_K_eV": 0.71}}, "structure": {"cell": {"a": 11.372, "c": 4.651}, "sites": [["Ca", "4g", 0.1648, 0.6648, 0], ["Ge", "2d", 0, 0.5, 0.5], ["Ge", "4g", 0.3664, 0.8664, 0], ["Ge", "8i", 0.0666, 0.1875, 0.4904], ["O", "8i", 0.001, 0.3833, 0.2519], ["O", "8i", 0.0279, 0.2806, 0.7759], ["O", "8i", 0.0678, 0.8598, 0.3387], ["O", "8i", 0.1698, 0.2343, 0.2311]], "relaxed_in": "r²SCAN", "starting_structure": "a measured one from the Crystallography Open Database"}, "ground_state": {"method": "r²SCAN", "program": "our DFT code", "energy_above_hull_meV_per_atom": 2, "magnetic_order": "none"}, "notes_on_the_results": {"notes": ["Charges from +3 to −1 were calculated, in a supercell of 100 atoms whose images lie 9.3 Å apart. There, at one mean-value k-point, away from Γ, VASP relaxed 111 defect structures with PBEsol, and then, with r²SCAN, the best at each charge that the defect held. A relaxation stops, often at its first step in the second functional, once it is predicted to gain under 4 meV more in the first or 8 meV in the second, and that gain is counted. One that runs out of steps may have up to 50 meV left. The size correction (after Kumagai and Oba) uses a static permittivity of 9.4 to 9.6 by axis. Each of three sites of O had its own search through the charges. The numbers here are for the site O3, on which the defect costs least in r²SCAN, to within 0.05 eV, at a charge of 0. Of the four sites that O has, only three were calculated.", "Aligned by the mean electrostatic potential, HSE06's valence-band top lies 0.85 eV below r²SCAN's, and its conduction-band bottom 0.35 eV above r²SCAN's, whose gap is 3.86 eV with the supercell's settings. Unless it is said below, a deep level stays put while those edges move, so its depth changes by that edge's shift.", "The formation energies and levels are from single points in our DFT code with r²SCAN, at the same k-point, on the structures that VASP relaxed: the perfect cell's and the defect's at charges of +3, +2, +1, 0 and −1. The elements' energies are our DFT code's too, as the chemical potentials are. The structures, the spins, the orbitals that decide which states count, the changes in the larger supercell and the relaxation that follows a capture are VASP's. So are r²SCAN's own gap and band edges above, and the energy by which the perfect crystal traps a carrier, which therefore compares only roughly with the energies here. Any other structure's energy is VASP's, plus the two codes' difference at the nearest of those charges.", "With r²SCAN, VASP also relaxed the states that are stable or nearly so in a larger supercell, of 200 atoms whose images lie 14.7 Å apart, and corrected them likewise. That changed their energies by −0.17 eV at +3, +0.02 eV at +2, +0.06 eV at +1, 0.00 eV at 0 and 0.00 eV at −1. The results include those changes, while the structures, the relaxation that follows a capture and any other state's energy are the first cell's. Counting from the valence-band top, the first cell alone gave (+3/0) at 1.41 eV; (0/−1) at 2.62 eV. Not all of that is settled.", "At a charge of −1, it has 2 Ge at 1.78 Å and 1 Ca at 2.57 Å, where O had 2 Ge at 1.78 Å. At a charge of 0, with one unpaired electron and 84% of the atoms' spin on one N, it has 2 Ge at 1.86 Å and 1 Ca at 2.71 Å, where O had 2 Ge at 1.78 Å. At a charge of +3, it has 1 O at 1.22 Å, where O had 2 Ge at 1.78 Å (of which 2 Ge are now 1.97 to 2.18 Å away), and lies 0.3 Å off the site, and one O atom has moved 2.7 Å towards the defect's site.", "At a charge of +1 it or the atoms near it can rearrange, but the best such structure that was found misses being stable by 0.34 eV where it comes nearest: it has 1 O at 1.50 Å and 2 Ge at 1.84 to 1.93 Å, where O had 2 Ge at 1.78 Å, and lies 0.9 Å off the site, and one O atom has moved 0.8 Å towards the defect's site.", "These energies put the crystal 2 meV per atom above its competing phases of other formulas, which is within the functional's error, so it is taken as level with them, which narrows the chemical potentials' range or fixes them.", "At a charge of −1 the defect can capture a hole from the valence-band top, which frees 2.62 eV. The atoms then move, by 2.8 amu^½ Å in mass-weighted distance, and give 1.25 eV to phonons, so the emission peaks at 1.37 eV. Of that relaxation, 0.35 eV is the correction for the cell's size, mostly for the ions' polarisation beyond it. The motion and its forces are only those within the cell. By the forces that set off that motion, the phonons' mean energy is 60 meV. That makes the band 0.64 eV wide at half its height in the cold, and 0.71 eV at 300 K. The classical barrier to capture and the Huang–Rhys factor are too sensitive to the small forces that were left on the initial structure to be given. Any error in HSE06's gap passes into these energies. Stiff modes rule the phonons' mean energy, so a Huang–Rhys factor made from it would be a lower bound. The hole is taken from its band's edge, though by this method it first traps itself in this crystal, by 0.89 eV, which would lower the zero-phonon line by as much. In our tests in GaN, this method's emission peaks were 0.15 to 0.9 eV too low.", "The spin isn't settled, since in the first supercell, with two unpaired electrons the charge of +3 lies only about 0.12 eV higher than with none.", "The levels on the other sites are only for information, and are from r²SCAN's energies in the first supercell, counted from HSE06's valence-band top. On O1 it costs 0.18 eV more in mid-gap, and has (+3/+1) at 1.44 eV; (+1/0) at 1.83 eV; (0/−1) at 2.45 eV. On O2 it costs 0.06 eV more in mid-gap, and has (+3/+2) at 0.51 eV; (+2/0) at 1.81 eV; (0/−1) at 2.85 eV.", "The closed shell at a charge of +1 came out unstable beside a stable open one, from whose structure it wasn't started. So a lower form or spin of it may have been missed, and its energy and levels aren't settled.", "These numbers aren't settled, and are only for information. The charges that came out stable are +3, 0 and −1. With the Fermi level at the valence-band top, the formation energy came out at 1.75 eV at a charge of +1. Counted from the valence-band top, the runs put the level (+3/0) at 1.47 eV.", "N₂ and O₂ are taken as no richer than at 1000 K and 1 bar, and all else is at 0 K. With the Fermi level less than 0.51 eV above the valence-band top its energy is below zero, so it would form until it had pushed the Fermi level back.", "No charge more positive than +3 was calculated, though it may reach one, so a level may be missing, and the formation energy too high. Each charge's spin was chosen at a k-point that splits degenerate levels, and in PBEsol unless another came close there, so a higher one may be the true one. Only the nearest neighbours are listed, so longer bonds may be left out. An element's sites are numbered in the order in which the structure lists them. HSE06 often makes so wide a gap too narrow, by a few tenths of an eV or, in the widest, by over 2 eV, so levels may lie further from one edge or both than is given, and one just inside the true gap may be missed. The edges' error also passes into the formation energies of charged states, and of those with a shallow or localised carrier."]}, "run_times": {"this_property": ["Our DFT code, r²SCAN single point (50 atoms, 16 k-points): 20 s on 4 vCPUs (AMD EPYC).", "Our DFT code, HSE06 single point with band energies (50 atoms, 8 k-points, bands at 3 k-points): 2.9 min on 16 vCPUs (AMD EPYC).", "Our DFT code, r²SCAN single point with band energies (50 atoms, 32 k-points, bands at 4 k-points): 15 s on 16 vCPUs (AMD EPYC).", "Our DFT code, r²SCAN DFPT Γ-point phonons, permittivity and Born charges with their ground state (50 atoms, 16 k-points, further k-points of its own for the field's response): 3.5 min on 16 vCPUs (AMD EPYC).", "pydefect, finite-size charge corrections, 118 runs: 2 to 4 s each on 4 vCPUs, summing to 5.8 min.", "Our DFT code, r²SCAN single point, 6 runs (100 atoms, 1 k-point): from 24 s to 3.0 min (spin-polarised, charged cell) on 4 vCPUs (Intel Xeon), summing to 7.5 min.", "Its runs, timed or not, include those on the perfect crystal, and any on an element, but not those behind its hull of competing phases."]}}